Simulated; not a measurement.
{"series": "Responses to fields and strains: Fluorite oxides with 4 La on cation sites and 2 Mo on cation sites, in a cell of 32 formula units, stress-free", "what_changes": "the host", "about": "These values are gathered from the members' own records, and the series may have further members that aren't given here. A pair of members is compared in the methods that have both. The methods disagree on it if two put it in opposite orders, each by more than any stated margin, and it's otherwise too close to tell if one is within that margin. Signs are counted likewise. A percentage is null where the mean size is within the margin. Agreement between methods doesn't show that they're right.", "quantities": [{"quantity": "the polar phase's mean static permittivity", "methods_and_checks": ["DFT, for one domain at 0 K, from structures that the learned potential PET-MAD proposed. Each functional has its own relaxations. Against measurements, the static permittivity of stress-free cells in r²SCAN+rVV10 had errors of −31 to +145% (8 values) in HfO2 and its alloys and −11 to +27% (6 values) in ZrO2 and its alloys."], "members": [{"member": "Hf0.5Zr0.5O2", "note": "In HSE06 the polar cell lies 27% of the way from the pure phase to the tetragonal phase, so its piezoelectric constants can be far from an undistorted one's.", "r²SCAN+rVV10": 28.2, "r²SCAN": 29.5, "PBEsol": 29.5, "LDA": 29.7, "HSE06": 30.5}, {"member": "HfO2", "r²SCAN+rVV10": 25.5, "r²SCAN": 26.7, "PBEsol": 26.9, "LDA": 25.7, "HSE06": 27.0}, {"member": "ZrO2", "r²SCAN+rVV10": 30.2, "r²SCAN": 32.0, "PBEsol": 31.4, "LDA": 31.4}], "agreement": {"margin": 0.3, "all methods": {"on_each_member's_sign": {"agree": 3, "disagree": 0}, "on_each_pair's_order": {"agree": 3, "disagree": 0}}, "r²SCAN against r²SCAN+rVV10": {"on_each_member's_sign": {"agree": 3, "disagree": 0}, "on_each_pair's_order": {"agree": 3, "disagree": 0}, "mean_difference": 1.43, "mean_absolute_difference_as_percent_of_the_mean_size": 5.1, "mean_absolute_difference_in_changes_between_members_as_percent_of_their_mean_size": 12.8}, "PBEsol against r²SCAN+rVV10": {"on_each_member's_sign": {"agree": 3, "disagree": 0}, "on_each_pair's_order": {"agree": 3, "disagree": 0}, "mean_difference": 1.3, "mean_absolute_difference_as_percent_of_the_mean_size": 4.6, "mean_absolute_difference_in_changes_between_members_as_percent_of_their_mean_size": 4.3}, "LDA against r²SCAN+rVV10": {"on_each_member's_sign": {"agree": 3, "disagree": 0}, "on_each_pair's_order": {"agree": 3, "disagree": 0}, "mean_difference": 0.967, "mean_absolute_difference_as_percent_of_the_mean_size": 3.5, "mean_absolute_difference_in_changes_between_members_as_percent_of_their_mean_size": 27.7}, "HSE06 against r²SCAN+rVV10": {"on_each_member's_sign": {"agree": 2, "disagree": 0}, "on_each_pair's_order": {"agree": 1, "disagree": 0}, "mean_difference": 1.9, "mean_absolute_difference_as_percent_of_the_mean_size": 7.1, "mean_absolute_difference_in_changes_between_members_as_percent_of_their_mean_size": 29.6}}}, {"quantity": "the polar phase's e33, in C/m²", "methods_and_checks": ["DFT, for one domain at 0 K, from structures that the learned potential PET-MAD proposed. Each functional has its own relaxations. Signs are for an axis along the polarisation, as counted from the fluorite structure. This quantity wasn't checked against measurements in HfO2 or ZrO2."], "members": [{"member": "Hf0.5Zr0.5O2", "note": "In HSE06 the polar cell lies 27% of the way from the pure phase to the tetragonal phase, so its piezoelectric constants can be far from an undistorted one's.", "r²SCAN+rVV10": -1.9, "r²SCAN": -1.82, "PBEsol": -1.71, "LDA": -1.78, "HSE06": -2.44}, {"member": "HfO2", "r²SCAN+rVV10": -1.78, "r²SCAN": -1.76, "PBEsol": -1.63, "LDA": -1.77, "HSE06": -2.36}, {"member": "ZrO2", "r²SCAN+rVV10": -2.16, "r²SCAN": -2.29, "PBEsol": -1.89, "LDA": -2.14}], "agreement": {"margin": 0.015, "all methods": {"on_each_member's_sign": {"agree": 3, "disagree": 0}, "on_each_pair's_order": {"agree": 2, "disagree": 0, "too_close_to_tell": 1}}, "r²SCAN against r²SCAN+rVV10": {"on_each_member's_sign": {"agree": 3, "disagree": 0}, "on_each_pair's_order": {"agree": 3, "disagree": 0}, "mean_difference": -0.01, "mean_absolute_difference_as_percent_of_the_mean_size": 3.9, "mean_absolute_difference_in_changes_between_members_as_percent_of_their_mean_size": 55.3}, "PBEsol against r²SCAN+rVV10": {"on_each_member's_sign": {"agree": 3, "disagree": 0}, "on_each_pair's_order": {"agree": 3, "disagree": 0}, "mean_difference": 0.203, "mean_absolute_difference_as_percent_of_the_mean_size": 10.4, "mean_absolute_difference_in_changes_between_members_as_percent_of_their_mean_size": 31.6}, "LDA against r²SCAN+rVV10": {"on_each_member's_sign": {"agree": 3, "disagree": 0}, "on_each_pair's_order": {"agree": 2, "disagree": 0, "too_close_to_tell": 1}, "mean_difference": 0.05, "mean_absolute_difference_as_percent_of_the_mean_size": 2.6, "mean_absolute_difference_in_changes_between_members_as_percent_of_their_mean_size": 28.9}, "HSE06 against r²SCAN+rVV10": {"on_each_member's_sign": {"agree": 2, "disagree": 0}, "on_each_pair's_order": {"agree": 1, "disagree": 0}, "mean_difference": -0.56, "mean_absolute_difference_as_percent_of_the_mean_size": 30.4, "mean_absolute_difference_in_changes_between_members_as_percent_of_their_mean_size": 33.3}}}, {"quantity": "the polar phase's d33 with its plane clamped, in pm/V", "methods_and_checks": ["DFT, for one domain at 0 K, from structures that the learned potential PET-MAD proposed. Each functional has its own relaxations. Signs are for an axis along the polarisation, as counted from the fluorite structure. This quantity wasn't checked against measurements in HfO2 or ZrO2."], "members": [{"member": "Hf0.5Zr0.5O2", "note": "In HSE06 the polar cell lies 27% of the way from the pure phase to the tetragonal phase, so its piezoelectric constants can be far from an undistorted one's. The polar phase's softest strain has a modulus of 53 GPa in r²SCAN+rVV10, 39 GPa in r²SCAN, 50 GPa in PBEsol, 48 GPa in LDA and 8 GPa in HSE06, so the constants d that involve it are uncertain.", "r²SCAN+rVV10": -6.04, "r²SCAN": -5.99, "PBEsol": -5.51, "LDA": -5.53, "HSE06": -10.15}, {"member": "HfO2", "note": "Its own record lists a doubt. The polar phase's softest strain has a modulus of 62 GPa in r²SCAN+rVV10, 50 GPa in r²SCAN, 57 GPa in PBEsol, 65 GPa in LDA and 11 GPa in HSE06, so the constants d that involve it are uncertain.", "r²SCAN+rVV10": -5.43, "r²SCAN": -5.55, "PBEsol": -5.09, "LDA": -5.29, "HSE06": -9.66}, {"member": "ZrO2", "note": "Its own record lists a doubt. The polar phase's softest strain has a modulus of 53 GPa in r²SCAN+rVV10, 31 GPa in r²SCAN, 50 GPa in PBEsol and 46 GPa in LDA, so the constants d that involve it are uncertain.", "r²SCAN+rVV10": -6.99, "r²SCAN": -7.92, "PBEsol": -6.17, "LDA": -7.03}], "agreement": {"margin": 0.05, "all methods": {"on_each_member's_sign": {"agree": 3, "disagree": 0}, "on_each_pair's_order": {"agree": 3, "disagree": 0}}, "r²SCAN against r²SCAN+rVV10": {"on_each_member's_sign": {"agree": 3, "disagree": 0}, "on_each_pair's_order": {"agree": 3, "disagree": 0}, "mean_difference": -0.333, "mean_absolute_difference_as_percent_of_the_mean_size": 6.0, "mean_absolute_difference_in_changes_between_members_as_percent_of_their_mean_size": 62.8}, "PBEsol against r²SCAN+rVV10": {"on_each_member's_sign": {"agree": 3, "disagree": 0}, "on_each_pair's_order": {"agree": 3, "disagree": 0}, "mean_difference": 0.563, "mean_absolute_difference_as_percent_of_the_mean_size": 9.2, "mean_absolute_difference_in_changes_between_members_as_percent_of_their_mean_size": 30.8}, "LDA against r²SCAN+rVV10": {"on_each_member's_sign": {"agree": 3, "disagree": 0}, "on_each_pair's_order": {"agree": 3, "disagree": 0}, "mean_difference": 0.203, "mean_absolute_difference_as_percent_of_the_mean_size": 3.7, "mean_absolute_difference_in_changes_between_members_as_percent_of_their_mean_size": 35.3}, "HSE06 against r²SCAN+rVV10": {"on_each_member's_sign": {"agree": 2, "disagree": 0}, "on_each_pair's_order": {"agree": 1, "disagree": 0}, "mean_difference": -4.17, "mean_absolute_difference_as_percent_of_the_mean_size": 72.7, "mean_absolute_difference_in_changes_between_members_as_percent_of_their_mean_size": 19.7}}}, {"quantity": "the tetragonal phase's mean static permittivity", "methods_and_checks": ["DFT, for one domain at 0 K, from structures that the learned potential PET-MAD proposed. Each functional has its own relaxations. Against measurements, the static permittivity of stress-free cells in r²SCAN+rVV10 had errors of −31 to +145% (8 values) in HfO2 and its alloys and −11 to +27% (6 values) in ZrO2 and its alloys."], "members": [{"member": "Hf0.5Zr0.5O2", "note": "In every method the tetragonal cell has distorted with the cell's own period, and only 31 to 50% of the Hf and Zr that could have eight bonds keep them. That can halve its permittivity.", "r²SCAN+rVV10": 37.7, "r²SCAN": 34.7, "PBEsol": 37.9, "LDA": 39.1, "HSE06": 32.5}, {"member": "HfO2", "note": "In every method the tetragonal cell has distorted with the cell's own period, and only 27 to 38% of the Hf and Zr that could have eight bonds keep them. That can halve its permittivity.", "r²SCAN+rVV10": 33.1, "r²SCAN": 32.7, "PBEsol": 34.4, "LDA": 35.1, "HSE06": 31.2}, {"member": "ZrO2", "note": "In every method the tetragonal cell has distorted with the cell's own period, and only 31 to 69% of the Hf and Zr that could have eight bonds keep them. That can halve its permittivity.", "r²SCAN+rVV10": 46.8, "r²SCAN": 37.9, "PBEsol": 50.4, "LDA": 34.4, "HSE06": 34.3}], "agreement": {"margin": 0.3, "all methods": {"on_each_member's_sign": {"agree": 3, "disagree": 0}, "on_each_pair's_order": {"agree": 1, "disagree": 2}}, "r²SCAN against r²SCAN+rVV10": {"on_each_member's_sign": {"agree": 3, "disagree": 0}, "on_each_pair's_order": {"agree": 3, "disagree": 0}, "mean_difference": -4.1, "mean_absolute_difference_as_percent_of_the_mean_size": 10.5, "mean_absolute_difference_in_changes_between_members_as_percent_of_their_mean_size": 62.0}, "PBEsol against r²SCAN+rVV10": {"on_each_member's_sign": {"agree": 3, "disagree": 0}, "on_each_pair's_order": {"agree": 3, "disagree": 0}, "mean_difference": 1.7, "mean_absolute_difference_as_percent_of_the_mean_size": 4.3, "mean_absolute_difference_in_changes_between_members_as_percent_of_their_mean_size": 24.8}, "LDA against r²SCAN+rVV10": {"on_each_member's_sign": {"agree": 3, "disagree": 0}, "on_each_pair's_order": {"agree": 1, "disagree": 2}, "mean_difference": -3.0, "mean_absolute_difference_as_percent_of_the_mean_size": 13.4, "mean_absolute_difference_in_changes_between_members_as_percent_of_their_mean_size": 105.1}, "HSE06 against r²SCAN+rVV10": {"on_each_member's_sign": {"agree": 3, "disagree": 0}, "on_each_pair's_order": {"agree": 3, "disagree": 0}, "mean_difference": -6.53, "mean_absolute_difference_as_percent_of_the_mean_size": 16.7, "mean_absolute_difference_in_changes_between_members_as_percent_of_their_mean_size": 77.4}}}, {"quantity": "the monoclinic phase's mean static permittivity", "methods_and_checks": ["DFT, for one domain at 0 K, from structures that the learned potential PET-MAD proposed. Each functional has its own relaxations. Against measurements, the static permittivity of stress-free cells in r²SCAN+rVV10 had errors of −31 to +145% (8 values) in HfO2 and its alloys and −11 to +27% (6 values) in ZrO2 and its alloys."], "members": [{"member": "Hf0.5Zr0.5O2", "note": "In every method the monoclinic cell lies 34 to 41% of the way from the pure phase to the tetragonal phase, so its permittivity can be far from an undistorted one's.", "r²SCAN+rVV10": 33.8, "r²SCAN": 29.4, "PBEsol": 28.4, "LDA": 26.5, "HSE06": 27.3}, {"member": "HfO2", "note": "In every method the monoclinic cell lies 26 to 38% of the way from the pure phase to the tetragonal phase, so its permittivity can be far from an undistorted one's.", "r²SCAN+rVV10": 28.5, "r²SCAN": 26.2, "PBEsol": 28.1, "LDA": 24.0, "HSE06": 25.1}, {"member": "ZrO2", "note": "In every method the monoclinic cell lies 36 to 44% of the way from the pure phase to the tetragonal phase, so its permittivity can be far from an undistorted one's.", "r²SCAN+rVV10": 31.9, "r²SCAN": 30.6, "PBEsol": 28.8, "LDA": 26.1, "HSE06": 28.0}], "agreement": {"margin": 0.3, "all methods": {"on_each_member's_sign": {"agree": 3, "disagree": 0}, "on_each_pair's_order": {"agree": 1, "disagree": 1, "too_close_to_tell": 1}}, "r²SCAN against r²SCAN+rVV10": {"on_each_member's_sign": {"agree": 3, "disagree": 0}, "on_each_pair's_order": {"agree": 2, "disagree": 1}, "mean_difference": -2.67, "mean_absolute_difference_as_percent_of_the_mean_size": 8.5, "mean_absolute_difference_in_changes_between_members_as_percent_of_their_mean_size": 58.5}, "PBEsol against r²SCAN+rVV10": {"on_each_member's_sign": {"agree": 3, "disagree": 0}, "on_each_pair's_order": {"agree": 1, "disagree": 1, "too_close_to_tell": 1}, "mean_difference": -2.97, "mean_absolute_difference_as_percent_of_the_mean_size": 9.4, "mean_absolute_difference_in_changes_between_members_as_percent_of_their_mean_size": 94.3}, "LDA against r²SCAN+rVV10": {"on_each_member's_sign": {"agree": 3, "disagree": 0}, "on_each_pair's_order": {"agree": 3, "disagree": 0}, "mean_difference": -5.87, "mean_absolute_difference_as_percent_of_the_mean_size": 18.7, "mean_absolute_difference_in_changes_between_members_as_percent_of_their_mean_size": 52.8}, "HSE06 against r²SCAN+rVV10": {"on_each_member's_sign": {"agree": 3, "disagree": 0}, "on_each_pair's_order": {"agree": 2, "disagree": 1}, "mean_difference": -4.6, "mean_absolute_difference_as_percent_of_the_mean_size": 14.6, "mean_absolute_difference_in_changes_between_members_as_percent_of_their_mean_size": 58.5}}}]}